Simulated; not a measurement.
{"formula": "AgAuCl4", "space_group": "C2/c", "property": "Seebeck coefficient against doping and temperature", "of": {"carriers": "holes"}, "method": {"name": "Boltzmann equation at a constant relaxation time, on r²SCAN's bands with spin–orbit coupling and without rVV10", "program": "The DFT code and BoltzTraP2 26.3.1", "known_error": "In our tests on 18 doped crystals with gaps under 1 eV in r²SCAN, it missed 76 measured coefficients by 24 μV/K in the median, and nine in ten by under 100. Our checks add no k-points between the lines that a note describes, so a value can occasionally be off by several times what they show, above all where many bands cross near an edge, as in a supercell."}, "notes": ["Each mass is that of one parabolic band with as many holes and the same conductivity or Seebeck coefficient. Those are of the holes alone, and count the undoped crystal's own among them.", "The values without an axis are for grains of all orientations side by side. In so low a symmetry the axes are the conductivity's principal ones, which are found anew at each doping and temperature.", "While one sign of carrier conducts, the coefficient depends on how the relaxation time changes with energy, and not on its length. The second set of values has scattering in proportion to the density of states, which in doped crystals missed measurements by more, nearly always falling short, and sometimes had the wrong sign.", "Doping only moves the Fermi level in the static crystal's bands, which is crude at 10²¹ per cm³. Phonon drag and polarons are left out, and whether the crystal can be so doped or so heated isn't calculated.", "The remaining notes are on the crystal's structure and ground state.", "r²SCAN+rVV10 puts Cu's and Ag's filled d levels too high, so such a compound's gap is typically 1 to 2 eV too narrow, and can close."], "caution": "Some of these results are doubtful; see the notes after them.", "values": {"net_doping_per_cm3": [1e+18, 1e+19, 1e+20, 1e+21], "seebeck_coefficient_microvolt_per_K": {"300 K": [601, 405, 230, 118], "600 K": [657, 546, 352, 173], "900 K": [-141, 264, 398, 212]}, "seebeck_coefficient_with_scattering_by_density_of_states_microvolt_per_K": {"300 K": [504, 307, 122, -3], "600 K": [455, 431, 238, 67], "900 K": [-340, -58, 294, 125]}, "seebeck_coefficient_by_axis_microvolt_per_K": {"best conducting": {"300 K": [583, 387, 208, 134], "600 K": [686, 565, 370, 188], "900 K": [null, 321, 413, null]}, "second": {"300 K": [617, 421, 247, 93], "600 K": [694, 520, 325, 148], "900 K": [null, 457, 380, 192]}, "third": {"300 K": [616, 421, 246, 130], "600 K": [520, 556, 363, 181], "900 K": [223, -24, 391, 214]}}, "conductivity_over_relaxation_time_1e18_per_ohm_m_s": {"300 K": [0.015, 0.15, 1.4, 9.7], "600 K": [0.0091, 0.084, 0.81, 6.7], "900 K": [0.083, 0.089, 0.55, 4.9]}, "conductivity_over_relaxation_time_by_axis_1e18_per_ohm_m_s": {"best conducting": {"300 K": [0.021, 0.21, 1.9, 13], "600 K": [0.012, 0.11, 1.1, 9.5], "900 K": [0.11, 0.12, 0.79, null]}, "second": {"300 K": [0.017, 0.17, 1.6, 11], "600 K": [0.01, 0.097, 0.93, 7.0], "900 K": [0.089, 0.075, 0.57, 4.8]}, "third": {"300 K": [0.0069, 0.069, 0.65, 5.2], "600 K": [0.0052, 0.044, 0.43, 3.7], "900 K": [0.045, 0.073, 0.31, 2.7]}}, "undoped_seebeck_coefficient_microvolt_per_K": {"600 K": -261, "900 K": -189}, "undoped_seebeck_coefficient_with_scattering_by_density_of_states_microvolt_per_K": {"600 K": -488, "900 K": -357}, "undoped_seebeck_coefficient_by_axis_microvolt_per_K": {"best conducting": {"600 K": -459, "900 K": -331}, "second": {"600 K": -289, "900 K": -174}, "third": {"600 K": 278, "900 K": 172}}, "undoped_conductivity_over_relaxation_time_1e18_per_ohm_m_s": {"600 K": 0.0043, "900 K": 0.086}, "undoped_conductivity_over_relaxation_time_by_axis_1e18_per_ohm_m_s": {"best conducting": {"600 K": 0.006, "900 K": 0.12}, "second": {"600 K": 0.0045, "900 K": 0.092}, "third": {"600 K": 0.0024, "900 K": 0.044}}, "undoped_carriers_of_each_sign_per_cm3": {"600 K": 1.6e+17, "900 K": 4.6e+18}, "fermi_level_below_the_valence_band_top_eV": {"300 K": [-0.11, -0.05, 0.02, 0.11], "600 K": [-0.31, -0.19, -0.07, 0.06], "900 K": [-0.42, -0.35, -0.19, 0.0]}, "conductivity_mass_in_electron_masses": {"300 K": [1.9, 1.9, 2.1, 2.9], "600 K": [3.4, 3.4, 3.5, 4.2], "900 K": [5.1, 5.1, 5.1, 5.8]}, "seebeck_mass_in_electron_masses": {"300 K": [2.3, 2.3, 2.7, 4.4], "600 K": [3.5, 3.5, 3.6, 3.8], "900 K": [3.6, 3.6, 3.6, 3.5]}, "highest_power_factor_over_relaxation_time_1e10_W_per_m_K2_s": {"300 K": 13, "600 K": 20, "900 K": 22}, "doping_at_that_power_factor_per_cm3": {"300 K": 9e+20, "600 K": 1e+21, "900 K": 1e+21}, "seebeck_coefficient_at_that_power_factor_microvolt_per_K": {"300 K": 125, "600 K": 176, "900 K": 212}, "gap_of_these_bands_eV": 0.76}, "structure": {"cell": {"a": 12.405, "b": 4.024, "c": 13.041, "beta": 117.84}, "sites": [["Ag", "4e", 0, 0.4836, 0.25], ["Au", "4a", 0, 0, 0], ["Cl", "8f", 0.1206, 0.016, 0.4087], ["Cl", "8f", 0.1404, 0.3197, 0.6502]], "relaxed_in": "r²SCAN+rVV10", "starting_structure": "a measured one from the Crystallography Open Database"}, "ground_state": {"method": "r²SCAN+rVV10", "program": "dft", "energy_above_hull_meV_per_atom": 0, "magnetic_order": "none"}, "notes_on_the_results": {"notes": ["The undoped crystal's own electrons and holes change the coefficient by 10 μV/K or more up to 10¹⁸ per cm³ at 600 K and up to 10¹⁹ at 900 K, and the second set's often at heavier doping and lower temperature too. Those values, of which some even have their sign reversed, hang on the gap, and on giving electrons and holes the same relaxation time. r²SCAN usually makes a gap too narrow. HSE06 gives these bands a gap of 1.83 eV.", "The bands have a gap of 0.76 eV, against a gap of 0.72 eV without spin–orbit coupling.", "Within 0.3 eV of their top, the valence bands have maxima at the zone-boundary point k = (1, 0, 0) (one valley), at a point near k = (0.99, 0.36, 0.01) (2 valleys, 0.10 eV lower), at the zone-boundary point k = (1, 0, 0) (one valley, 0.20 eV lower), at a point near k = (0.99, 0.43, 0) (2 valleys, 0.22 eV lower) and further off at other points. Here k is in the reciprocal axes of the conventional cell. Valleys with a barrier of under 15 meV between them count as one. Where two bands cross, the interpolation can make the crossing look like a valley.", "The sums count the calculated bands' states within 1.2 eV of the band edges, with BoltzTraP2's limit on the Fermi function's argument (fd._FD_XMAX) set to 60. For the second set, our script finds the mean squared velocity at each energy in bins of 0.005 meV, on up to eight randomly shifted k-meshes.", "BoltzTraP2 interpolated the bands from 465 k-points that symmetry leaves distinct, and misses further points near the edges by about 1 meV. The crystal's lattice planes lie up to 11.5 Å apart, so each k-point near a band edge was put on a line of 12 across the zone, at right angles to those planes. As a check, the sums were repeated with lines of half as many, and with a Fourier series that is smoother from one line to the next, each time with other random shifts. That changes the given tables of Seebeck coefficients and conductivities by 5% or less, with a coefficient's size taken as at least 86 μV/K and at most 500. Any that it changes by over 5%, or doesn't give, is null, as is an axis's coefficient wherever its conductivity is. So is any mass or power factor that rests on one, or itself changes by over 10%, or whose best doping isn't settled.", "The undoped values hang on the gap, and the coefficient above all on the assumption that electrons and holes have the same relaxation time. At 300 K so few carriers cross the gap that they aren't given.", "The highest power factor is sought among the dopings of 10¹⁷ to 10²¹ per cm³ that give the coefficient the carriers' own sign, and leave the Fermi level within 0.5 eV of the gap. At 900 K it is still rising at one of those limits."]}, "run_times": {"this_property": ["r²SCAN single point, 2 runs (12 atoms): 18 s (36 k-points) and 40 s (162 k-points) on 4 vCPUs (AMD EPYC).", "r²SCAN single point with band energies (12 atoms, 108 k-points, bands at 146 k-points): 13 s on 16 vCPUs (AMD EPYC).", "r²SCAN single point with band energies (12 atoms, 108 k-points, bands at 5 k-points): 27 s on 4 vCPUs (AMD EPYC).", "r²SCAN+SOC single point with band energies, 2 runs (12 atoms, 100 k-points): 33 s (bands at 50 k-points) and 41 s (bands at 119 k-points) on 16 vCPUs (AMD EPYC).", "r²SCAN+SOC single point with band energies, 2 runs (12 atoms, 100 k-points, bands at 165 k-points): 3.6 to 5.0 min each on 16 vCPUs (Intel Xeon).", "BoltzTraP2, band interpolation and Boltzmann transport, 3 runs (12 atoms, 9 bands): from 10 s (236 irreducible k-points) to 13 s (465 irreducible k-points) on 4 vCPUs (AMD EPYC), summing to 35 s.", "BoltzTraP2, band interpolation and search for valleys (12 atoms, 9 bands, 141 irreducible k-points): 3 s on 4 vCPUs (AMD EPYC).", "Together these used 2.8 vCPU-hours."]}}